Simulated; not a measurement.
{"formula": "CaCuAl", "space_group": "Pnma", "property": "plasma frequency and Fermi velocity", "method": {"name": "r²SCAN", "program": "The DFT code and BoltzTraP2 26.3.1", "known_error": "In our tests on 28 metals, its plasma frequencies missed the measured ones by 13% in the median and were mostly too high, most of all in the magnets Fe and FeSn, at 1.7 and 2.6 times the measured."}, "notes": ["BoltzTraP2 interpolated the bands from 1001 irreducible k-points. The sums over the Fermi surface are at 300 K, without spin–orbit coupling. The plasma frequency is Drude's, unscreened. All electrons are taken to have one mean free path λ, which isn't calculated. Correlations that make electrons heavier are left out."], "structure": {"cell": {"a": 7.024, "b": 4.332, "c": 7.774}, "sites": [["Ca", "4c", 0.0286, 0.25, 0.1732], ["Cu", "4c", 0.2888, 0.25, 0.8704], ["Al", "4c", 0.1361, 0.25, 0.5566]], "relaxed_in": "r²SCAN", "starting_structure": "a calculated one from the Alexandria database"}, "values": {"plasma_frequency_eV": 3.64, "rms_fermi_velocity_1e5_m_per_s": 5.82, "resistivity_times_mean_free_path_1e-16_ohm_m2": 22.4, "lowest_plasma_frequency_eV": 3.33, "highest_plasma_frequency_eV": 3.83, "resistivity_times_mean_free_path_along_best_axis_1e-16_ohm_m2": 18.8, "resistivity_times_mean_free_path_along_worst_axis_1e-16_ohm_m2": 29.2}, "ground_state": {"method": "r²SCAN", "program": "dft", "energy_above_hull_meV_per_atom": 5, "magnetic_order": "none"}, "notes_on_the_results": {"notes": ["The plasma frequency is 3.83 eV along b, 3.75 along c and 3.33 along a, with a root mean square of 3.64. On their own k-mesh, these sums have 0.30 states per eV and atom at the Fermi level.", "The resistivity times λ is 18.8 × 10⁻¹⁶ Ω m² along b, 21.6 along c and 29.2 along a, with a harmonic mean of 22.4."]}, "run_times": {"this_property": ["r²SCAN single point with band energies, 7 runs (12 atoms, 180 k-points): from 10 s (bands at 320 k-points) to 19 s (bands at 1,001 k-points) on 16 vCPUs (AMD EPYC), summing to 1.8 min.", "BoltzTraP2, band interpolation and Boltzmann transport, 4 runs (12 atoms, 8 bands): from 3 s (69 irreducible k-points) to 9 s (1,001 irreducible k-points) on 4 vCPUs (AMD EPYC), summing to 24 s.", "Together these used 30 vCPU-minutes."]}}